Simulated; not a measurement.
{"formula": "C10H12N2O5", "space_group": "P2_1", "property": "spin–orbit splittings at the band edges", "method": {"name": "r²SCAN with spin–orbit coupling", "program": "dft", "known_error": "In our tests on 11 semiconductors with no atom heavier than tellurium, r²SCAN's split-off energies were typically 5% under the measured ones (in Carrier and Wei, arXiv:cond-mat/0403409), while its gaps are usually too narrow, and its spin splittings have had only one test against measurement (Sakano et al., arXiv:1205.3005)."}, "notes": ["The bands, and so the gap, were made self-consistent with spin–orbit coupling, with no atom moved.", "Coordinates of k are in the reciprocal axes of the conventional cell.", "The remaining notes are on the crystal's structure and ground state.", "In a crystal of molecules, the gap in r²SCAN+rVV10 was typically 35 to 45% narrower than by G₀W₀ in our tests."], "values": {"r²SCAN_gap_without_the_coupling_eV": 3.77, "r²SCAN_gap_with_the_coupling_eV": 3.77, "valence_top_at": "Γ", "conduction_bottom_at": "zone-boundary point k = (0.5, 0.5, −0.5)", "valence_spin_splitting_meV": 0, "valence_spin_splitting_coefficient_α_eV_Å": "under 0.05", "conduction_spin_splitting_meV": 0}, "structure": {"cell": {"a": 7.755, "b": 5.037, "c": 12.284, "beta": 103.57}, "sites": [["C", "2a", 0.0075, 0.0109, 0.2961], ["C", "2a", 0.0071, 0.32, 0.87], ["C", "2a", 0.1676, 0.7151, 0.2039], ["C", "2a", 0.1654, 0.1443, 0.8685], ["C", "2a", 0.1857, 0.8713, 0.3132], ["C", "2a", 0.1836, 0.3714, 0.5796], ["C", "2a", 0.2064, 0.1401, 0.7545], ["C", "2a", 0.3255, 0.9662, 0.7301], ["C", "2a", 0.3323, 0.2485, 0.9511], ["C", "2a", 0.3926, 1, 0.6318], ["H", "2a", -0.0072, 0.6912, 0.6552], ["H", "2a", -0.0027, 0.3586, 0.9558], ["H", "2a", 0.1609, 0.5008, 0.2162], ["H", "2a", 0.14, 0.941, 0.8914], ["H", "2a", 0.217, 0.7481, 0.3879], ["H", "2a", 0.2887, 1.0218, 0.318], ["H", "2a", 0.3142, 0.0904, 0.0954], ["H", "2a", 0.3358, 0.6014, 0.1202], ["H", "2a", 0.3734, 0.2596, 0.4984], ["H", "2a", 0.3616, 0.4476, 0.9248], ["H", "2a", 0.384, 0.8133, 0.789], ["H", "2a", 0.4437, 0.1196, 0.9471], ["O", "2a", 0.0376, 0.5694, 0.8198], ["O", "2a", 0.1148, 0.5391, 0.5117], ["O", "2a", 0.3145, 0.7684, 0.1552], ["O", "2a", 0.3115, 0.2688, 0.0623], ["O", "2a", 0.4885, 0.3633, 0.3914], ["N", "2a", 0.1339, 0.3362, 0.6803], ["N", "2a", 0.3183, 0.2094, 0.564]], "relaxed_in": "r²SCAN+rVV10", "starting_structure": "a measured one from the Crystallography Open Database"}, "ground_state": {"method": "r²SCAN+rVV10", "program": "dft", "energy_above_hull_meV_per_atom": 202, "magnetic_order": "none"}, "notes_on_the_results": {"notes": ["Without the coupling, neither edge is a threefold level that lies clear of the other bands, so no split-off energy is given.", "Spins at the valence edge: the band's two branches lie within 1 meV of each other. Near Γ they have no splitting that is linear in k, or one with a coefficient under 0.05 eV Å.", "Spins at the conduction edge: the band's two branches lie within 1 meV of each other. At the zone-boundary point k = (0.5, 0.5, −0.5) the level is fourfold, or nearly, so no one linear coefficient describes it."]}, "run_times": {"this_property": ["r²SCAN single point, 2 runs (58 atoms): 8 s (18 k-points) and 20 s (96 k-points) on 16 vCPUs (AMD EPYC).", "r²SCAN single point with band energies, 3 runs (58 atoms, 18 k-points): from 13 s (bands at 23 k-points) to 25 s (bands at 77 k-points) on 16 vCPUs (AMD EPYC), summing to 55 s.", "r²SCAN+SOC single point with band energies (58 atoms, 18 k-points, with a search for the band edges over many further k-points): 2.0 min on 16 vCPUs (AMD EPYC).", "Together these used 54 vCPU-minutes."]}}